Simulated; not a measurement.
{"material": "amorphous SiO₂/largely crystalline HfO₂ with an oxide layer of 50% Ca and 50% U", "family": "dipole layers between amorphous silica and largely crystalline hafnia", "design": {"dopant": "U", "codopant": "Ca", "share": 50}, "added_cations_1e14_per_cm2": {"Ca": 3.63, "U": 3.63}, "method": "Learned potentials made this structure. NEP89 quenched the two films, and PET-MAD relaxed them, and then, with every mass set to 25 u, melted the middle of the stack at 5000 K, held it at 3200 K for 4.5 ps, cooled it to 1400 K in 9 ps and then to 100 K, and relaxed it. r²SCAN at 500 eV (PAW, Γ point, dipole correction) then relaxed it for up to 12 steps, towards 0.12 eV/Å. Atoms tagged 0 stayed where the potentials put them, and those tagged 2 moved as one body. The undoped stacks' and crystalline oxides' values were calculated beforehand in the DFT code, with the same PAW files. A threshold shift is the vacuum step of a blank, which is the same stack with a layer of HfO₂, less this stack's.", "check_against_measurements": "This method missed its check: for six elements, differences between mean shifts were 0.32 V off, where 0.25 was allowed and predicting no change gives 0.44. That supports a large change's direction, and not its size. The other quantities are unchecked. No measured shift was compared for Ca. No measured shift was compared for U.", "limits": "There is no silicon channel, gate metal or fixed charge, and the layer was put at the interface by hand. The potentials have no explicit long-range electrostatics. PET-MAD's energies favour large dipoles more than r²SCAN's do, so it probably exaggerates differences between layers. The slab's free faces can set its gap. The melt's height is fixed by an assumed volume for each oxide, which the added thickness mostly repeats.", "note": "This is one small glass. Its step scatters from glass to glass by 0.6 to 1.2 V, depending on the layer, so only the mean of many is a prediction. A state's shares are as the DFT code divides it among the atoms, and another division would give other shares.", "zero_of_the_shifts": "The blank only adds HfO₂ to HfO₂, which should shift nothing, yet its vacuum step lies 0.26 ± 0.05 V from that of the stack with no layer, for an unknown cause. So the zero of these shifts is unsure by about that much, and those from the blank were mostly more negative than the measured ones.", "threshold_shift_of_all_cells_V": {"mean": -0.321, "standard_error": 0.074, "cells": 124, "mean_from_the_stack_with_no_layer": -0.041}, "r2SCAN": {"vacuum_step_hafnia_less_silica_eV": -2.534, "slab_gap_eV": 0.35, "highest_filled_state_shares": {"O": 0.93, "Si": 0.05, "Hf": 0.0, "Ca": 0.02, "U": 0.0}, "lowest_empty_state_shares": {"O": 0.11, "Si": 0.0, "Hf": 0.01, "Ca": 0.0, "U": 0.89}, "threshold_shift_V": 1.569, "largest_force_left_eV_per_angstrom": 0.08, "dopants": {"Ca": {"effective_coordination_number": 4.62, "oxygen_bond_angstrom": 2.315, "share_of_its_oxygens_on_Si": 0.71, "share_of_its_oxygens_on_Hf": 0.24}, "U": {"effective_coordination_number": 4.12, "oxygen_bond_angstrom": 1.994, "share_of_its_oxygens_on_Si": 0.05, "share_of_its_oxygens_on_Hf": 0.75}}, "Si_O_Si_bridges": 43, "oxygens_on_one_Si": 10, "O_O_bonds": 0}, "HSE06_on_that_structure": {"vacuum_step_hafnia_less_silica_eV": -2.735, "slab_gap_eV": 1.815}, "structure_from_the_learned_potentials": {"cell_angstrom": [10.5, 10.5, 30.0], "elements": "O Si Si Si O O O Si O O O O O O O Si O O Si Si O O Si O O Si O O Si O Si O Si O Si O O O Si O O O O O Si Si O O O Si O O O O Si O O Si O O O O O Si O Si O Si Si Si O O O O Hf O O O Hf Hf O Hf O Hf Hf O O Hf O O O O Hf O O O O Hf Hf O O O Hf O O Hf O O O O Hf O Hf Hf O O Hf Hf Hf O O O O O O O O O Hf O O Hf Hf Hf Hf O O O O Hf O O O O O Ca O U O Ca U O O U Ca O O Ca O O O O U O O O O O", "tags": "000101011001010100111011011100010111100000010000100101010111101011000101121212111112222212121112122222221121222112121211212212111121221211222111111111111111111111111111", "positions_angstrom": [[7.743, 0.365, 5.764], [9.655, 6.299, 8.383], [7.18, 1.645, 6.639], [0.341, 7.708, 12.338], [1.966, 5.513, 5.966], [2.581, 4.096, 9.804], [10.245, 7.582, 7.598], [1.803, 9.133, 10.461], [0.767, 10.311, 10.796], [6.762, 8.245, 5.57], [7.498, 1.3, 8.217], [10.045, 2.112, 10.813], [8.402, 5.485, 7.732], [8.91, 10.397, 17.547], [0.429, 5.288, 8.305], [9.321, 2.308, 12.293], [3.124, 0.401, 6.991], [3.268, 7.054, 7.729], [9.047, 9.863, 13.313], [5.039, 4.279, 13.087], [5.91, 5.413, 12.15], [9.973, 4.476, 6.013], [5.135, 6.654, 11.395], [3.741, 6.845, 12.147], [5.882, 6.712, 7.557], [1.19, 3.403, 13.8], [10.386, 9.207, 12.764], [7.198, 10.047, 10.316], [1.796, 0.036, 7.861], [5.55, 1.588, 6.44], [4.544, 6.226, 8.315], [1.024, 7.763, 10.843], [3.195, 3.532, 8.407], [9.167, 6.589, 9.857], [2.552, 3.561, 11.304], [8.313, 3.49, 12.228], [0.908, 4.391, 14.976], [1.057, 1.199, 8.755], [6.973, 10.341, 8.766], [4.412, 6.795, 5.43], [4.245, 4.676, 7.933], [9.366, 8.758, 5.579], [4.045, 2.17, 8.516], [5.714, 2.963, 13.631], [7.913, 9.271, 6.159], [8.308, 4.665, 6.335], [7.144, 5.593, 5.532], [2.264, 9.379, 8.906], [5.98, 0.641, 17.907], [2.872, 6.86, 6.151], [5.365, 10.351, 8.408], [4.791, 6.296, 9.88], [7.734, 9.245, 7.808], [2.971, 9.264, 11.641], [6.051, 6.814, 5.945], [2.198, 1.946, 11.126], [7.751, 3.126, 6.309], [6.638, 9.456, 11.749], [8.644, 0.87, 12.81], [5.045, 9.415, 19.568], [9.85, 6.597, 12.858], [1.903, 3.441, 7.395], [1.537, 4.2, 12.361], [0.908, 4.65, 6.872], [4.041, 3.597, 11.919], [3.093, 8.126, 12.853], [0.64, 10.018, 6.89], [0.274, 8.526, 6.398], [4.538, 0.976, 7.558], [0.857, 1.333, 10.354], [1.712, 7.989, 5.761], [5.984, 8.001, 11.396], [6.456, 9.445, 15.546], [2.19, 5.772, 22.748], [9.486, 2.798, 20.44], [10.163, 2.276, 22.542], [2.362, 6.504, 16.138], [2.191, 9.272, 22.751], [2.019, 2.114, 20.026], [9.841, 6.113, 18.311], [5.859, 5.202, 16.384], [2.65, 5.749, 20.057], [6.236, 0.883, 20.931], [3.657, 9.271, 24.148], [6.321, 0.528, 23.047], [7.436, 2.279, 22.749], [4.908, 5.777, 22.564], [6.321, 7.526, 23.047], [0.077, 1.774, 19.231], [4.952, 0.525, 24.521], [9.178, 7.295, 19.859], [7.767, 4.028, 24.565], [8.148, 8.898, 16.477], [0.646, 1.639, 16.138], [6.852, 5.857, 18.791], [7.434, 9.277, 22.752], [9.09, 4.623, 19.739], [3.656, 2.27, 24.149], [8.913, 2.276, 24.129], [10.206, 7.526, 24.496], [7.765, 0.529, 24.564], [10.162, 5.775, 22.541], [3.655, 5.771, 24.146], [4.908, 9.276, 22.565], [6.416, 7.392, 20.912], [2.953, 1.925, 16.05], [2.508, 7.52, 24.565], [0.738, 9.302, 18.609], [2.509, 4.021, 24.564], [4.952, 7.522, 24.522], [1.077, 0.521, 23.029], [7.411, 2.544, 16.347], [4.48, 9.459, 15.811], [1.076, 4.021, 23.027], [2.446, 2.377, 14.145], [2.508, 0.52, 24.569], [5.355, 7.476, 18.979], [8.913, 5.775, 24.129], [7.674, 5.892, 20.583], [1.144, 7.566, 20.976], [10.207, 4.023, 24.497], [5.519, 3.23, 18.492], [10.204, 0.526, 24.497], [4.952, 4.024, 24.523], [4.037, 5.844, 18.63], [4.909, 2.278, 22.566], [3.716, 1.073, 20.464], [7.925, 2.24, 19.277], [3.612, 9.551, 20.849], [4.65, 7.866, 17.059], [2.191, 2.27, 22.751], [10.365, 8.946, 20.429], [1.076, 7.522, 23.027], [8.912, 9.275, 24.129], [5.158, 2.621, 20.379], [7.435, 5.776, 22.75], [3.602, 7.564, 20.372], [0.893, 3.708, 20.875], [7.766, 7.526, 24.563], [6.321, 4.027, 23.047], [10.162, 9.276, 22.542], [3.517, 3.702, 16.576], [1.358, 0.168, 20.904], [8.664, 10.159, 20.341], [1.652, 7.589, 13.371], [6.789, 1.259, 14.488], [10.484, 2.407, 13.41], [0.639, 0.292, 17.371], [2.486, 10.229, 16.42], [8.339, 5.562, 11.564], [4.007, 5.686, 16.282], [8.926, 4.734, 17.118], [9.516, 7.376, 16.746], [7.192, 0.092, 19.137], [4.049, 1.322, 12.801], [4.244, 5.163, 14.183], [5.76, 0.03, 12.513], [0.333, 6.406, 14.964], [9.11, 9.824, 14.923], [7.088, 8.546, 18.208], [1.204, 5.786, 18.738], [2.36, 1.675, 18.12], [7.203, 3.872, 17.668], [6.503, 4.112, 20.98], [4.523, 0.953, 15.302], [3.903, 8.706, 14.104], [7.85, 8.958, 12.715], [3.404, 3.734, 20.324]]}, "structure_after_r2SCAN": {"cell_angstrom": [10.5, 10.5, 30.0], "elements": "O Si Si Si O O O Si O O O O O O O Si O O Si Si O O Si O O Si O O Si O Si O Si O Si O O O Si O O O O O Si Si O O O Si O O O O Si O O Si O O O O O Si O Si O Si Si Si O O O O Hf O O O Hf Hf O Hf O Hf Hf O O Hf O O O O Hf O O O O Hf Hf O O O Hf O O Hf O O O O Hf O Hf Hf O O Hf Hf Hf O O O O O O O O O Hf O O Hf Hf Hf Hf O O O O Hf O O O O O Ca O U O Ca U O O U Ca O O Ca O O O O U O O O O O", "tags": "000101011001010100111011011100010111100000010000100101010111101011000101121212111112222212121112122222221121222112121211212212111121221211222111111111111111111111111111", "positions_angstrom": [[7.743, 0.365, 5.764], [9.655, 6.299, 8.383], [7.18, 1.645, 6.639], [0.422, 7.636, 12.307], [1.966, 5.513, 5.966], [2.568, 4.109, 9.797], [10.245, 7.582, 7.598], [1.861, 9.117, 10.463], [0.854, 10.305, 10.835], [6.762, 8.245, 5.57], [7.498, 1.3, 8.217], [10.069, 2.07, 10.82], [8.402, 5.485, 7.732], [9.047, 10.302, 17.51], [0.429, 5.288, 8.305], [9.408, 2.221, 12.328], [3.124, 0.401, 6.991], [3.268, 7.054, 7.729], [9.101, 9.764, 13.288], [5.119, 4.244, 13.01], [5.995, 5.376, 12.086], [9.973, 4.476, 6.013], [5.192, 6.636, 11.375], [3.846, 6.811, 12.219], [5.882, 6.712, 7.557], [1.258, 3.31, 13.799], [10.419, 9.124, 12.691], [7.217, 10.062, 10.322], [1.796, 0.036, 7.861], [5.55, 1.588, 6.44], [4.544, 6.226, 8.315], [1.121, 7.719, 10.826], [3.195, 3.532, 8.407], [9.193, 6.583, 9.869], [2.57, 3.565, 11.287], [8.421, 3.424, 12.374], [0.906, 4.259, 14.989], [1.057, 1.199, 8.755], [6.973, 10.341, 8.766], [4.412, 6.795, 5.43], [4.245, 4.676, 7.933], [9.366, 8.758, 5.579], [4.045, 2.17, 8.516], [5.755, 2.892, 13.511], [7.913, 9.271, 6.159], [8.308, 4.665, 6.335], [7.144, 5.593, 5.532], [2.264, 9.379, 8.906], [6.116, 0.573, 17.95], [2.872, 6.86, 6.151], [5.365, 10.351, 8.408], [4.761, 6.296, 9.886], [7.734, 9.245, 7.808], [3.048, 9.231, 11.64], [6.051, 6.814, 5.945], [2.241, 1.948, 11.11], [7.751, 3.126, 6.309], [6.677, 9.431, 11.738], [8.709, 0.787, 12.827], [5.197, 9.34, 19.611], [9.965, 6.5, 12.842], [1.903, 3.441, 7.395], [1.572, 4.16, 12.389], [0.908, 4.65, 6.872], [4.069, 3.626, 11.871], [3.172, 8.11, 12.862], [0.64, 10.018, 6.89], [0.274, 8.526, 6.398], [4.538, 0.976, 7.558], [0.897, 1.316, 10.355], [1.712, 7.989, 5.761], [6.009, 7.997, 11.353], [6.56, 9.38, 15.563], [2.311, 5.697, 22.762], [9.614, 2.712, 20.451], [10.284, 2.202, 22.556], [2.513, 6.421, 16.056], [2.312, 9.198, 22.765], [2.164, 2.04, 20.055], [9.964, 6.027, 18.315], [6.03, 5.174, 16.401], [2.803, 5.675, 20.026], [6.393, 0.817, 20.94], [3.778, 9.196, 24.163], [6.442, 0.453, 23.061], [7.557, 2.204, 22.764], [5.029, 5.702, 22.579], [6.442, 7.451, 23.061], [0.22, 1.694, 19.229], [5.072, 0.45, 24.536], [9.34, 7.215, 19.874], [7.888, 3.953, 24.58], [8.267, 8.803, 16.443], [0.752, 1.634, 16.197], [6.999, 5.782, 18.82], [7.554, 9.203, 22.766], [9.211, 4.536, 19.762], [3.777, 2.196, 24.163], [9.034, 2.201, 24.144], [10.326, 7.452, 24.51], [7.886, 0.454, 24.578], [10.283, 5.701, 22.556], [3.776, 5.696, 24.161], [5.029, 9.202, 22.58], [6.571, 7.324, 20.93], [3.072, 1.926, 16.05], [2.629, 7.446, 24.579], [0.921, 9.266, 18.634], [2.63, 3.946, 24.579], [5.073, 7.448, 24.536], [1.198, 0.447, 23.044], [7.452, 2.551, 16.303], [4.594, 9.44, 15.816], [1.197, 3.946, 23.041], [2.567, 2.349, 14.151], [2.629, 0.446, 24.584], [5.496, 7.41, 18.976], [9.034, 5.7, 24.143], [7.826, 5.831, 20.613], [1.304, 7.523, 20.99], [10.328, 3.948, 24.512], [5.634, 3.151, 18.5], [10.325, 0.451, 24.511], [5.073, 3.95, 24.537], [4.174, 5.782, 18.612], [5.03, 2.203, 22.58], [3.845, 0.98, 20.496], [8.066, 2.155, 19.254], [3.734, 9.441, 20.857], [4.752, 7.846, 17.088], [2.312, 2.195, 22.765], [10.509, 8.884, 20.435], [1.197, 7.448, 23.041], [9.033, 9.201, 24.144], [5.295, 2.537, 20.388], [7.556, 5.702, 22.764], [3.771, 7.468, 20.392], [1.004, 3.609, 20.889], [7.887, 7.451, 24.578], [6.442, 3.952, 23.062], [10.282, 9.201, 22.556], [3.598, 3.699, 16.593], [1.45, 0.12, 20.935], [8.813, 10.075, 20.358], [1.724, 7.575, 13.364], [6.859, 1.265, 14.433], [10.635, 2.228, 13.387], [0.768, 0.272, 17.414], [2.56, 10.193, 16.442], [8.448, 5.464, 11.547], [4.175, 5.65, 16.248], [9.052, 4.612, 17.151], [9.635, 7.287, 16.766], [7.337, -0.004, 19.154], [4.097, 1.298, 12.704], [4.402, 5.106, 14.179], [5.812, -0.014, 12.55], [0.445, 6.308, 14.94], [9.227, 9.673, 14.896], [7.231, 8.471, 18.214], [1.324, 5.718, 18.75], [2.512, 1.602, 18.14], [7.32, 3.802, 17.693], [6.644, 4.018, 20.993], [4.644, 0.934, 15.365], [3.96, 8.692, 14.134], [7.878, 8.892, 12.7], [3.54, 3.659, 20.335]]}, "run_times": ["melt and quench of 2 cells with the learned potential PET-MAD, 64 runs (168 atoms): 3,967 to 7,503 s each on 4 vCPUs (AMD EPYC).", "r²SCAN relaxation, 128 runs (168 atoms): 435 to 2,648 s each on 16 vCPUs (AMD EPYC, Intel Xeon).", "HSE06 single point, 4 runs (168 atoms): 721 to 2,052 s each on 16 vCPUs (AMD EPYC, Intel Xeon)."]}